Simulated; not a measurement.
{"material": "amorphous In₀.₇Ti₀.₃O₁.₆₅ on 4H-SiC", "family": "amorphous insulators on GaN and silicon carbide", "design": {"channel": "4H-SiC", "host": "In", "guest": "Ti", "share": 0.3, "nitrogen": 0}, "what": "one periodic stack of amorphous In₀.₇Ti₀.₃O₁.₆₅ and 4H-SiC(0001), with two interfaces", "formula": "In28Ti12C120H24O78Si120", "method": "Quenched from the melt with the learned potential PET-MAD, and partly relaxed in r²SCAN with the channel's inner planes held. The barriers use this stack's line-up, HSE06 edges for the channel, and dielectric-dependent PBE0 edges for the vibrating glass. The channel is two mirrored halves, whose backs are capped with hydrogen and face each other across a gap.", "check_against_measurements": {"summary": "Barriers for holes were compared with 18 photoemission values from three groups, mostly of simple oxides on GaN. A change of insulator within one group's values was 0.63 eV off, against 1.03 eV for predicting no change, but among the metal oxides alone it was hardly better than predicting no change. Barriers for electrons failed the same check (1.6 eV off, no better than no change), and oxynitrides, the interface's own dipole and the other properties are unchecked.", "properties": {"barrier for holes": {"bar": "missed, with an error in a change of 0.63 eV, where 0.5 was allowed and predicting no change gives 1.03", "least_change_taken_as_resolved": "0.65 eV"}}, "failed": {"barrier for electrons": "an error in a change of 1.63 eV, against a bar of 0.50 and 1.60 for predicting no change"}}, "known_limit": "Against 12 measured cases on GaN and SiC, ten of this method's conduction edges were within about 0.8 eV, as often high as low. MgO's was about 3 eV too low, and that of an oxide of Al and Ti 1.5 eV too high. So a change in the barrier for electrons between insulators was no better than predicting none.", "caveats": ["By our own rule, a cell is partly crystallised if its cations' strongest Bragg peak is over half a perfect crystal's. Glassy ones have 0.15 to 0.4 of it, and some lie between.", "The hybrid's gaps of these glasses can miss those of real films by about 2 eV either way. Silica's is 9.9 eV against a measured 8.9 (Afanas'ev and Stesmans, 2000), and MgO's barriers on GaN are 2.3 eV for holes and 0.1 for electrons, against a measured 1.2 and 2.8 (Supardan and colleagues, 2019)."], "quench_ps": 13.8, "partly_crystallised": false, "strongest_bragg_peak_of_the_cations": 0.357, "barriers_ev": {"electrons": -1.647, "holes": 2.142}, "r2scan_gap_at_one_k_point_ev": 0.875, "largest_force_left_ev_angstrom": 0.377, "structure_from_learned_potential": {"lattice_angstrom": [[9.228, 5.328, 0.0], [-9.228, 5.328, 0.0], [0.0, 0.0, 45.93]], "sites_fractional": [["Si", 0.9947, 0.4982, 0.5974], ["Si", 0.1668, 0.8344, 0.5963], ["Si", 0.9988, 0.9969, 0.5968], ["Si", 0.1653, 0.3332, 0.5969], ["Si", 0.3328, 0.6697, 0.5969], ["Si", 0.3305, 0.1662, 0.5965], ["Si", 0.4987, 0.5003, 0.5981], ["Si", 0.6696, 0.8351, 0.5996], ["Si", 0.5011, 0.0013, 0.5971], ["Si", 0.6627, 0.3319, 0.5961], ["Si", 0.8311, 0.6676, 0.5937], ["Si", 0.8292, 0.1652, 0.5966], ["C", 0.1641, 0.6661, 0.5833], ["C", 0.3343, 0.0011, 0.583], ["C", 0.1639, 0.1657, 0.583], ["C", 0.3321, 0.5015, 0.5836], ["C", 0.5025, 0.8343, 0.584], ["C", 0.4961, 0.3332, 0.583], ["C", 0.6628, 0.668, 0.5831], ["C", 0.833, 0.9992, 0.5838], ["C", 0.665, 0.166, 0.5824], ["C", 0.8308, 0.4992, 0.5826], ["C", 0.0013, 0.8338, 0.5819], ["C", 0.9974, 0.3322, 0.5836], ["Si", 0.166, 0.6664, 0.5422], ["Si", 0.3339, 0.0004, 0.542], ["Si", 0.166, 0.1666, 0.542], ["Si", 0.3333, 0.5004, 0.5424], ["Si", 0.501, 0.8334, 0.5425], ["Si", 0.499, 0.3333, 0.5421], ["Si", 0.665, 0.6672, 0.5421], ["Si", 0.8329, 0.9995, 0.5424], ["Si", 0.6661, 0.1662, 0.5418], ["Si", 0.833, 0.4995, 0.5418], ["Si", 0.0007, 0.8338, 0.5414], ["Si", 0.9995, 0.3331, 0.5423], ["C", 0.1667, 0.5, 0.5282], ["C", 0.3333, 0.8333, 0.5282], ["C", 0.1667, 1.0, 0.5282], ["C", 0.3333, 0.3333, 0.5282], ["C", 0.5, 0.6667, 0.5282], ["C", 0.5, 0.1667, 0.5282], ["C", 0.6667, 0.5, 0.5282], ["C", 0.8333, 0.8333, 0.5282], ["C", 0.6667, 1.0, 0.5282], ["C", 0.8333, 0.3333, 0.5282], ["C", 0.0, 0.6667, 0.5282], ["C", 0.0, 0.1667, 0.5282], ["Si", 0.1667, 0.5, 0.487], ["Si", 0.3333, 0.8333, 0.487], ["Si", 0.1667, 1.0, 0.487], ["Si", 0.3333, 0.3333, 0.487], ["Si", 0.5, 0.6667, 0.487], ["Si", 0.5, 0.1667, 0.487], ["Si", 0.6667, 0.5, 0.487], ["Si", 0.8333, 0.8333, 0.487], ["Si", 0.6667, 1.0, 0.487], ["Si", 0.8333, 0.3333, 0.487], ["Si", 0.0, 0.6667, 0.487], ["Si", 0.0, 0.1667, 0.487], ["C", 0.1667, 0.6667, 0.4733], ["C", 0.3333, 0.0, 0.4733], ["C", 0.1667, 0.1667, 0.4733], ["C", 0.3333, 0.5, 0.4733], ["C", 0.5, 0.8333, 0.4733], ["C", 0.5, 0.3333, 0.4733], ["C", 0.6667, 0.6667, 0.4733], ["C", 0.8333, 0.0, 0.4733], ["C", 0.6667, 0.1667, 0.4733], ["C", 0.8333, 0.5, 0.4733], ["C", 0.0, 0.8333, 0.4733], ["C", 0.0, 0.3333, 0.4733], ["Si", 0.1667, 0.6667, 0.4322], ["Si", 0.3333, 0.0, 0.4322], ["Si", 0.1667, 0.1667, 0.4322], ["Si", 0.3333, 0.5, 0.4322], ["Si", 0.5, 0.8333, 0.4322], ["Si", 0.5, 0.3333, 0.4322], ["Si", 0.6667, 0.6667, 0.4322], ["Si", 0.8333, 0.0, 0.4322], ["Si", 0.6667, 0.1667, 0.4322], ["Si", 0.8333, 0.5, 0.4322], ["Si", 0.0, 0.8333, 0.4322], ["Si", 0.0, 0.3333, 0.4322], ["C", 1.0, 0.5, 0.4186], ["C", 0.1667, 0.8333, 0.4186], ["C", 0.0, 0.0, 0.4186], ["C", 0.1667, 0.3333, 0.4186], ["C", 0.3333, 0.6667, 0.4186], ["C", 0.3333, 0.1667, 0.4186], ["C", 0.5, 0.5, 0.4186], ["C", 0.6667, 0.8333, 0.4186], ["C", 0.5, 1.0, 0.4186], ["C", 0.6667, 0.3333, 0.4186], ["C", 0.8333, 0.6667, 0.4186], ["C", 0.8333, 0.1667, 0.4186], ["Si", 1.0, 0.5, 0.3774], ["Si", 0.1667, 0.8333, 0.3774], ["Si", 0.0, 0.0, 0.3774], ["Si", 0.1667, 0.3333, 0.3774], ["Si", 0.3333, 0.6667, 0.3774], ["Si", 0.3333, 0.1667, 0.3774], ["Si", 0.5, 0.5, 0.3774], ["Si", 0.6667, 0.8333, 0.3774], ["Si", 0.5, 1.0, 0.3774], ["Si", 0.6667, 0.3333, 0.3774], ["Si", 0.8333, 0.6667, 0.3774], ["Si", 0.8333, 0.1667, 0.3774], ["C", 0.1667, 0.6667, 0.3636], ["C", 0.3333, 0.0, 0.3636], ["C", 0.1667, 0.1667, 0.3636], ["C", 0.3333, 0.5, 0.3636], ["C", 0.5, 0.8333, 0.3636], ["C", 0.5, 0.3333, 0.3636], ["C", 0.6667, 0.6667, 0.3636], ["C", 0.8333, 0.0, 0.3636], ["C", 0.6667, 0.1667, 0.3636], ["C", 0.8333, 0.5, 0.3636], ["C", 0.0, 0.8333, 0.3636], ["C", 0.0, 0.3333, 0.3636], ["H", 0.1667, 0.6667, 0.3403], ["H", 0.3333, 0.0, 0.3403], ["H", 0.1667, 0.1667, 0.3403], ["H", 0.3333, 0.5, 0.3403], ["H", 0.5, 0.8333, 0.3403], ["H", 0.5, 0.3333, 0.3403], ["H", 0.6667, 0.6667, 0.3403], ["H", 0.8333, 0.0, 0.3403], ["H", 0.6667, 0.1667, 0.3403], ["H", 0.8333, 0.5, 0.3403], ["H", 0.0, 0.8333, 0.3403], ["H", 0.0, 0.3333, 0.3403], ["Si", 0.005, 0.5089, 0.9993], ["Si", 0.1726, 0.8398, 0.9995], ["Si", 0.0065, 0.0093, 0.9988], ["Si", 0.1769, 0.3436, 0.9989], ["Si", 0.3359, 0.6738, 0.0015], ["Si", 0.3362, 0.1722, 0.9986], ["Si", 0.5034, 0.5112, 0.9978], ["Si", 0.6769, 0.8416, 1.0], ["Si", 0.505, 0.0051, 0.0002], ["Si", 0.6704, 0.3404, 0.9995], ["Si", 0.8381, 0.6723, 0.9996], ["Si", 0.8404, 0.1742, 1.0], ["C", 0.1696, 0.6725, 0.0143], ["C", 0.3388, 0.0064, 0.0136], ["C", 0.1718, 0.1743, 0.013], ["C", 0.3394, 0.5078, 0.0138], ["C", 0.5065, 0.8392, 0.0135], ["C", 0.5034, 0.3421, 0.0123], ["C", 0.671, 0.6719, 0.0131], ["C", 0.8394, 0.0078, 0.0141], ["C", 0.6715, 0.1734, 0.0133], ["C", 0.8367, 0.5054, 0.0133], ["C", 0.0038, 0.8393, 0.013], ["C", 0.0067, 0.341, 0.0129], ["Si", 0.1668, 0.6675, 0.0549], ["Si", 0.3342, 0.0012, 0.0544], ["Si", 0.1674, 0.1679, 0.0541], ["Si", 0.3345, 0.5008, 0.0547], ["Si", 0.5012, 0.8344, 0.0547], ["Si", 0.5003, 0.3352, 0.0539], ["Si", 0.6671, 0.6671, 0.0544], ["Si", 0.8345, 0.0013, 0.0547], ["Si", 0.6673, 0.1679, 0.0545], ["Si", 0.8338, 0.5008, 0.0545], ["Si", 0.0005, 0.8344, 0.0542], ["Si", 0.0013, 0.3345, 0.0542], ["C", 0.1667, 0.5, 0.0684], ["C", 0.3333, 0.8333, 0.0684], ["C", 0.1667, 1.0, 0.0684], ["C", 0.3333, 0.3333, 0.0684], ["C", 0.5, 0.6667, 0.0684], ["C", 0.5, 0.1667, 0.0684], ["C", 0.6667, 0.5, 0.0684], ["C", 0.8333, 0.8333, 0.0684], ["C", 0.6667, 1.0, 0.0684], ["C", 0.8333, 0.3333, 0.0684], ["C", 0.0, 0.6667, 0.0684], ["C", 0.0, 0.1667, 0.0684], ["Si", 0.1667, 0.5, 0.1096], ["Si", 0.3333, 0.8333, 0.1096], ["Si", 0.1667, 1.0, 0.1096], ["Si", 0.3333, 0.3333, 0.1096], ["Si", 0.5, 0.6667, 0.1096], ["Si", 0.5, 0.1667, 0.1096], ["Si", 0.6667, 0.5, 0.1096], ["Si", 0.8333, 0.8333, 0.1096], ["Si", 0.6667, 1.0, 0.1096], ["Si", 0.8333, 0.3333, 0.1096], ["Si", 0.0, 0.6667, 0.1096], ["Si", 0.0, 0.1667, 0.1096], ["C", 0.1667, 0.6667, 0.1234], ["C", 0.3333, 0.0, 0.1234], ["C", 0.1667, 0.1667, 0.1234], ["C", 0.3333, 0.5, 0.1234], ["C", 0.5, 0.8333, 0.1234], ["C", 0.5, 0.3333, 0.1234], ["C", 0.6667, 0.6667, 0.1234], ["C", 0.8333, 0.0, 0.1234], ["C", 0.6667, 0.1667, 0.1234], ["C", 0.8333, 0.5, 0.1234], ["C", 0.0, 0.8333, 0.1234], ["C", 0.0, 0.3333, 0.1234], ["Si", 0.1667, 0.6667, 0.1645], ["Si", 0.3333, 0.0, 0.1645], ["Si", 0.1667, 0.1667, 0.1645], ["Si", 0.3333, 0.5, 0.1645], ["Si", 0.5, 0.8333, 0.1645], ["Si", 0.5, 0.3333, 0.1645], ["Si", 0.6667, 0.6667, 0.1645], ["Si", 0.8333, 0.0, 0.1645], ["Si", 0.6667, 0.1667, 0.1645], ["Si", 0.8333, 0.5, 0.1645], ["Si", 0.0, 0.8333, 0.1645], ["Si", 0.0, 0.3333, 0.1645], ["C", 1.0, 0.5, 0.178], ["C", 0.1667, 0.8333, 0.178], ["C", 0.0, 0.0, 0.178], ["C", 0.1667, 0.3333, 0.178], ["C", 0.3333, 0.6667, 0.178], ["C", 0.3333, 0.1667, 0.178], ["C", 0.5, 0.5, 0.178], ["C", 0.6667, 0.8333, 0.178], ["C", 0.5, 1.0, 0.178], ["C", 0.6667, 0.3333, 0.178], ["C", 0.8333, 0.6667, 0.178], ["C", 0.8333, 0.1667, 0.178], ["Si", 1.0, 0.5, 0.2193], ["Si", 0.1667, 0.8333, 0.2193], ["Si", 0.0, 0.0, 0.2193], ["Si", 0.1667, 0.3333, 0.2193], ["Si", 0.3333, 0.6667, 0.2193], ["Si", 0.3333, 0.1667, 0.2193], ["Si", 0.5, 0.5, 0.2193], ["Si", 0.6667, 0.8333, 0.2193], ["Si", 0.5, 1.0, 0.2193], ["Si", 0.6667, 0.3333, 0.2193], ["Si", 0.8333, 0.6667, 0.2193], ["Si", 0.8333, 0.1667, 0.2193], ["C", 0.1667, 0.6667, 0.233], ["C", 0.3333, 0.0, 0.233], ["C", 0.1667, 0.1667, 0.233], ["C", 0.3333, 0.5, 0.233], ["C", 0.5, 0.8333, 0.233], ["C", 0.5, 0.3333, 0.233], ["C", 0.6667, 0.6667, 0.233], ["C", 0.8333, 0.0, 0.233], ["C", 0.6667, 0.1667, 0.233], ["C", 0.8333, 0.5, 0.233], ["C", 0.0, 0.8333, 0.233], ["C", 0.0, 0.3333, 0.233], ["H", 0.1667, 0.6667, 0.2563], ["H", 0.3333, 0.0, 0.2563], ["H", 0.1667, 0.1667, 0.2563], ["H", 0.3333, 0.5, 0.2563], ["H", 0.5, 0.8333, 0.2563], ["H", 0.5, 0.3333, 0.2563], ["H", 0.6667, 0.6667, 0.2563], ["H", 0.8333, 0.0, 0.2563], ["H", 0.6667, 0.1667, 0.2563], ["H", 0.8333, 0.5, 0.2563], ["H", 0.0, 0.8333, 0.2563], ["H", 0.0, 0.3333, 0.2563], ["O", 0.1812, 0.8526, 0.6321], ["Ti", 0.3262, 0.8454, 0.659], ["O", 0.2123, 0.5794, 0.9143], ["O", 0.3661, 0.0984, 0.8513], ["O", 0.2927, 0.4802, 0.6849], ["O", 0.2398, 0.2449, 0.8913], ["O", 0.4499, 0.5583, 0.8976], ["O", 0.6638, 0.0241, 0.7407], ["O", 0.0644, 0.9257, 0.8554], ["O", 0.516, 0.0076, 0.9643], ["O", 0.705, 0.1046, 0.7996], ["O", 0.3537, 0.0888, 0.792], ["O", 0.3512, 0.9884, 0.9085], ["In", 0.6859, 0.009, 0.938], ["O", 0.0475, 0.8411, 0.9126], ["Ti", 0.628, 0.7717, 0.8891], ["O", 0.8556, 0.6609, 0.8346], ["O", 0.6893, 0.8517, 0.6363], ["In", 0.9929, 0.6429, 0.7036], ["O", 0.0859, 0.8333, 0.7975], ["O", 0.1971, 0.3686, 0.9635], ["Ti", 0.4001, 0.608, 0.937], ["O", 0.6607, 0.1581, 0.9113], ["O", 0.6501, 0.3164, 0.6303], ["In", 0.1782, 0.5511, 0.8678], ["In", 0.6422, 0.5638, 0.8257], ["In", 0.7682, 0.9813, 0.7747], ["O", 0.8618, 0.4973, 0.9017], ["O", 0.7934, 0.5919, 0.7318], ["O", 0.4782, 0.3954, 0.8484], ["O", 0.165, 0.1525, 0.6808], ["In", 0.5228, 0.0539, 0.7749], ["In", 0.23, 0.885, 0.8318], ["O", 0.4948, 0.3213, 0.6897], ["In", 0.1373, 0.2182, 0.7726], ["O", 0.5019, 0.9907, 0.6329], ["O", 0.5341, 0.3386, 0.9099], ["Ti", 0.7845, 0.1845, 0.7199], ["O", 0.6348, 0.244, 0.7417], ["In", 0.3489, 0.3433, 0.6615], ["O", 0.3373, 0.1732, 0.9636], ["In", 0.9379, 0.6992, 0.8772], ["O", 0.8471, 0.1805, 0.964], ["In", 0.5163, 0.0558, 0.875], ["O", 0.152, 0.0767, 0.7429], ["O", 0.3384, 0.3308, 0.7964], ["Ti", 0.4895, 0.7832, 0.8299], ["In", 0.4892, 0.1613, 0.9394], ["O", 0.1867, 0.6863, 0.6801], ["In", 0.6956, 0.3818, 0.6709], ["O", 0.6456, 0.7396, 0.8484], ["In", 0.8795, 0.8539, 0.937], ["O", 0.3344, 0.6781, 0.9657], ["O", 0.8335, 0.67, 0.9635], ["In", 0.1507, 0.4974, 0.6563], ["O", 0.9178, 0.4054, 0.7127], ["O", 0.9854, 0.4897, 0.6328], ["O", 0.207, 0.4418, 0.7662], ["O", 0.3785, 0.9694, 0.7401], ["In", 0.0293, 0.3637, 0.942], ["O", 0.0058, 0.5171, 0.9639], ["O", 0.6953, 0.2329, 0.8569], ["O", 0.9998, 0.9779, 0.6324], ["Ti", 0.1568, 0.0111, 0.658], ["In", 0.4602, 0.6784, 0.6946], ["O", 0.617, 0.3367, 0.8066], ["In", 0.7146, 0.4358, 0.7646], ["O", 0.9552, 0.1961, 0.7414], ["O", 0.5023, 0.5367, 0.9614], ["O", 0.8058, 0.1473, 0.6322], ["O", 0.9595, 0.2795, 0.9024], ["In", 0.9914, 0.0492, 0.7125], ["O", 0.5004, 0.5, 0.6334], ["O", 0.8955, 0.4372, 0.7826], ["Ti", 0.6835, 0.0248, 0.6598], ["O", 0.8203, 0.0635, 0.6896], ["In", 0.8124, 0.3089, 0.8188], ["O", 0.9678, 0.411, 0.8526], ["O", 0.7818, 0.9356, 0.9052], ["O", 0.5134, 0.786, 0.9216], ["O", 0.6978, 0.8523, 0.9646], ["Ti", 0.4225, 0.3817, 0.8867], ["In", 0.9393, 0.8754, 0.8188], ["Ti", 0.4222, 0.2385, 0.817], ["O", 0.8264, 0.684, 0.6283], ["O", 0.835, 0.8769, 0.7437], ["In", 0.0486, 0.477, 0.751], ["O", 0.1709, 0.3372, 0.6325], ["In", 0.1946, 0.0371, 0.8906], ["O", 0.0097, 0.0185, 0.9637], ["Ti", 0.8343, 0.3234, 0.8869], ["O", 0.6673, 0.3414, 0.9634], ["O", 0.5052, 0.6403, 0.7367], ["Ti", 0.8188, 0.7647, 0.6615], ["Ti", 0.7034, 0.6959, 0.7328], ["O", 0.1038, 0.6933, 0.7417], ["O", 0.9876, 0.8715, 0.6842], ["O", 0.7442, 0.679, 0.9034], ["In", 0.7118, 0.5068, 0.933], ["O", 0.8312, 0.5967, 0.6754], ["O", 0.5732, 0.7805, 0.7935], ["In", 0.18, 0.9061, 0.7581], ["O", 0.3001, 0.9832, 0.679], ["O", 0.1572, 0.7353, 0.8676], ["In", 0.4581, 0.1311, 0.7095], ["O", 0.3336, 0.6051, 0.8346], ["O", 0.9608, 0.0577, 0.7988], ["In", 0.2035, 0.7692, 0.927], ["O", 0.4973, 0.8725, 0.6794], ["O", 0.3244, 0.6818, 0.6326], ["O", 0.4106, 0.8888, 0.8137], ["O", 0.5328, 0.8742, 0.8672], ["O", 0.6794, 0.7214, 0.6917], ["O", 0.1798, 0.8451, 0.9649], ["In", 0.4233, 0.5579, 0.7784], ["O", 0.3084, 0.1573, 0.6323], ["O", 0.6365, 0.5757, 0.7792], ["O", 0.6613, 0.1729, 0.6855]]}, "structure_after_r2scan": {"lattice_angstrom": [[9.228, 5.328, 0.0], [-9.228, 5.328, 0.0], [0.0, 0.0, 45.93]], "sites_fractional": [["Si", 0.9925, 0.4959, 0.5975], ["Si", 0.1649, 0.8324, 0.5963], ["Si", 0.996, 0.9954, 0.5958], ["Si", 0.1633, 0.3311, 0.5968], ["Si", 0.3306, 0.6675, 0.597], ["Si", 0.3279, 0.1636, 0.5966], ["Si", 0.4974, 0.4967, 0.5986], ["Si", 0.6674, 0.8337, 0.5975], ["Si", 0.4988, 0.9987, 0.5969], ["Si", 0.6612, 0.3282, 0.596], ["Si", 0.8294, 0.6631, 0.5953], ["Si", 0.8274, 0.1628, 0.5965], ["C", 0.1623, 0.6641, 0.5835], ["C", 0.3323, 0.999, 0.5833], ["C", 0.1623, 0.1642, 0.5831], ["C", 0.3314, 0.4997, 0.5841], ["C", 0.4995, 0.8321, 0.5838], ["C", 0.495, 0.3306, 0.5833], ["C", 0.6628, 0.6649, 0.5836], ["C", 0.8318, 0.9988, 0.583], ["C", 0.6632, 0.1632, 0.5824], ["C", 0.8287, 0.4968, 0.583], ["C", 0.998, 0.8302, 0.5826], ["C", 0.9959, 0.3305, 0.5838], ["Si", 0.1656, 0.666, 0.5421], ["Si", 0.3337, 0.0002, 0.542], ["Si", 0.1658, 0.1664, 0.5419], ["Si", 0.3334, 0.5002, 0.5425], ["Si", 0.5002, 0.833, 0.5422], ["Si", 0.4988, 0.3328, 0.5421], ["Si", 0.6653, 0.6662, 0.5422], ["Si", 0.8331, 0.9999, 0.5418], ["Si", 0.6658, 0.1657, 0.5417], ["Si", 0.8327, 0.4994, 0.5418], ["Si", 0.9999, 0.8326, 0.5416], ["Si", 0.9992, 0.3327, 0.5422], ["C", 0.1667, 0.5, 0.5282], ["C", 0.3333, 0.8333, 0.5282], ["C", 0.1667, 1.0, 0.5282], ["C", 0.3333, 0.3333, 0.5282], ["C", 0.5, 0.6667, 0.5282], ["C", 0.5, 0.1667, 0.5282], ["C", 0.6667, 0.5, 0.5282], ["C", 0.8333, 0.8333, 0.5282], ["C", 0.6667, 1.0, 0.5282], ["C", 0.8333, 0.3333, 0.5282], ["C", 0.0, 0.6667, 0.5282], ["C", 0.0, 0.1667, 0.5282], ["Si", 0.1667, 0.5, 0.487], ["Si", 0.3333, 0.8333, 0.487], ["Si", 0.1667, 1.0, 0.487], ["Si", 0.3333, 0.3333, 0.487], ["Si", 0.5, 0.6667, 0.487], ["Si", 0.5, 0.1667, 0.487], ["Si", 0.6667, 0.5, 0.487], ["Si", 0.8333, 0.8333, 0.487], ["Si", 0.6667, 1.0, 0.487], ["Si", 0.8333, 0.3333, 0.487], ["Si", 0.0, 0.6667, 0.487], ["Si", 0.0, 0.1667, 0.487], ["C", 0.1667, 0.6667, 0.4733], ["C", 0.3333, 0.0, 0.4733], ["C", 0.1667, 0.1667, 0.4733], ["C", 0.3333, 0.5, 0.4733], ["C", 0.5, 0.8333, 0.4733], ["C", 0.5, 0.3333, 0.4733], ["C", 0.6667, 0.6667, 0.4733], ["C", 0.8333, 0.0, 0.4733], ["C", 0.6667, 0.1667, 0.4733], ["C", 0.8333, 0.5, 0.4733], ["C", 0.0, 0.8333, 0.4733], ["C", 0.0, 0.3333, 0.4733], ["Si", 0.1667, 0.6667, 0.4322], ["Si", 0.3333, 0.0, 0.4322], ["Si", 0.1667, 0.1667, 0.4322], ["Si", 0.3333, 0.5, 0.4322], ["Si", 0.5, 0.8333, 0.4322], ["Si", 0.5, 0.3333, 0.4322], ["Si", 0.6667, 0.6667, 0.4322], ["Si", 0.8333, 0.0, 0.4322], ["Si", 0.6667, 0.1667, 0.4322], ["Si", 0.8333, 0.5, 0.4322], ["Si", 0.0, 0.8333, 0.4322], ["Si", 0.0, 0.3333, 0.4322], ["C", 1.0, 0.5, 0.4186], ["C", 0.1667, 0.8333, 0.4186], ["C", 0.0, 0.0, 0.4186], ["C", 0.1667, 0.3333, 0.4186], ["C", 0.3333, 0.6667, 0.4186], ["C", 0.3333, 0.1667, 0.4186], ["C", 0.5, 0.5, 0.4186], ["C", 0.6667, 0.8333, 0.4186], ["C", 0.5, 1.0, 0.4186], ["C", 0.6667, 0.3333, 0.4186], ["C", 0.8333, 0.6667, 0.4186], ["C", 0.8333, 0.1667, 0.4186], ["Si", 1.0, 0.5, 0.3774], ["Si", 0.1667, 0.8333, 0.3774], ["Si", 0.0, 0.0, 0.3774], ["Si", 0.1667, 0.3333, 0.3774], ["Si", 0.3333, 0.6667, 0.3774], ["Si", 0.3333, 0.1667, 0.3774], ["Si", 0.5, 0.5, 0.3774], ["Si", 0.6667, 0.8333, 0.3774], ["Si", 0.5, 1.0, 0.3774], ["Si", 0.6667, 0.3333, 0.3774], ["Si", 0.8333, 0.6667, 0.3774], ["Si", 0.8333, 0.1667, 0.3774], ["C", 0.1667, 0.6667, 0.3636], ["C", 0.3333, 0.0, 0.3636], ["C", 0.1667, 0.1667, 0.3636], ["C", 0.3333, 0.5, 0.3636], ["C", 0.5, 0.8333, 0.3636], ["C", 0.5, 0.3333, 0.3636], ["C", 0.6667, 0.6667, 0.3636], ["C", 0.8333, 0.0, 0.3636], ["C", 0.6667, 0.1667, 0.3636], ["C", 0.8333, 0.5, 0.3636], ["C", 0.0, 0.8333, 0.3636], ["C", 0.0, 0.3333, 0.3636], ["H", 0.1667, 0.6667, 0.3403], ["H", 0.3333, 0.0, 0.3403], ["H", 0.1667, 0.1667, 0.3403], ["H", 0.3333, 0.5, 0.3403], ["H", 0.5, 0.8333, 0.3403], ["H", 0.5, 0.3333, 0.3403], ["H", 0.6667, 0.6667, 0.3403], ["H", 0.8333, 0.0, 0.3403], ["H", 0.6667, 0.1667, 0.3403], ["H", 0.8333, 0.5, 0.3403], ["H", 0.0, 0.8333, 0.3403], ["H", 0.0, 0.3333, 0.3403], ["Si", 0.0039, 0.5062, 0.9998], ["Si", 0.1696, 0.8384, 0.0003], ["Si", 0.0035, 0.0056, 0.9994], ["Si", 0.1752, 0.3393, 0.9993], ["Si", 0.3358, 0.6696, 0.0002], ["Si", 0.335, 0.1676, 0.9991], ["Si", 0.5012, 0.5029, 0.9989], ["Si", 0.6738, 0.8363, 0.0002], ["Si", 0.5046, 0.9992, 0.0009], ["Si", 0.6668, 0.3325, 0.9995], ["Si", 0.8328, 0.6644, 0.9997], ["Si", 0.8375, 0.1705, 0.0014], ["C", 0.1699, 0.6707, 0.0136], ["C", 0.3379, 0.0025, 0.0137], ["C", 0.1701, 0.1706, 0.0131], ["C", 0.3377, 0.5042, 0.0136], ["C", 0.504, 0.833, 0.0136], ["C", 0.5019, 0.3367, 0.0128], ["C", 0.6684, 0.6668, 0.0131], ["C", 0.8367, 0.0036, 0.0143], ["C", 0.6691, 0.1685, 0.014], ["C", 0.8344, 0.4998, 0.0131], ["C", 0.9994, 0.8345, 0.0129], ["C", 0.0059, 0.3386, 0.013], ["Si", 0.1673, 0.6673, 0.0547], ["Si", 0.3342, 0.0006, 0.0547], ["Si", 0.1671, 0.1674, 0.0544], ["Si", 0.3343, 0.5005, 0.0547], ["Si", 0.5006, 0.8329, 0.0548], ["Si", 0.5001, 0.3341, 0.0543], ["Si", 0.6666, 0.6663, 0.0546], ["Si", 0.8338, 0.0004, 0.0549], ["Si", 0.6667, 0.167, 0.0549], ["Si", 0.8333, 0.4998, 0.0546], ["Si", 0.9994, 0.8333, 0.0544], ["Si", 0.0013, 0.3343, 0.0545], ["C", 0.1667, 0.5, 0.0684], ["C", 0.3333, 0.8333, 0.0684], ["C", 0.1667, 1.0, 0.0684], ["C", 0.3333, 0.3333, 0.0684], ["C", 0.5, 0.6667, 0.0684], ["C", 0.5, 0.1667, 0.0684], ["C", 0.6667, 0.5, 0.0684], ["C", 0.8333, 0.8333, 0.0684], ["C", 0.6667, 1.0, 0.0684], ["C", 0.8333, 0.3333, 0.0684], ["C", 0.0, 0.6667, 0.0684], ["C", 0.0, 0.1667, 0.0684], ["Si", 0.1667, 0.5, 0.1096], ["Si", 0.3333, 0.8333, 0.1096], ["Si", 0.1667, 1.0, 0.1096], ["Si", 0.3333, 0.3333, 0.1096], ["Si", 0.5, 0.6667, 0.1096], ["Si", 0.5, 0.1667, 0.1096], ["Si", 0.6667, 0.5, 0.1096], ["Si", 0.8333, 0.8333, 0.1096], ["Si", 0.6667, 1.0, 0.1096], ["Si", 0.8333, 0.3333, 0.1096], ["Si", 0.0, 0.6667, 0.1096], ["Si", 0.0, 0.1667, 0.1096], ["C", 0.1667, 0.6667, 0.1234], ["C", 0.3333, 0.0, 0.1234], ["C", 0.1667, 0.1667, 0.1234], ["C", 0.3333, 0.5, 0.1234], ["C", 0.5, 0.8333, 0.1234], ["C", 0.5, 0.3333, 0.1234], ["C", 0.6667, 0.6667, 0.1234], ["C", 0.8333, 0.0, 0.1234], ["C", 0.6667, 0.1667, 0.1234], ["C", 0.8333, 0.5, 0.1234], ["C", 0.0, 0.8333, 0.1234], ["C", 0.0, 0.3333, 0.1234], ["Si", 0.1667, 0.6667, 0.1645], ["Si", 0.3333, 0.0, 0.1645], ["Si", 0.1667, 0.1667, 0.1645], ["Si", 0.3333, 0.5, 0.1645], ["Si", 0.5, 0.8333, 0.1645], ["Si", 0.5, 0.3333, 0.1645], ["Si", 0.6667, 0.6667, 0.1645], ["Si", 0.8333, 0.0, 0.1645], ["Si", 0.6667, 0.1667, 0.1645], ["Si", 0.8333, 0.5, 0.1645], ["Si", 0.0, 0.8333, 0.1645], ["Si", 0.0, 0.3333, 0.1645], ["C", 1.0, 0.5, 0.178], ["C", 0.1667, 0.8333, 0.178], ["C", 0.0, 0.0, 0.178], ["C", 0.1667, 0.3333, 0.178], ["C", 0.3333, 0.6667, 0.178], ["C", 0.3333, 0.1667, 0.178], ["C", 0.5, 0.5, 0.178], ["C", 0.6667, 0.8333, 0.178], ["C", 0.5, 1.0, 0.178], ["C", 0.6667, 0.3333, 0.178], ["C", 0.8333, 0.6667, 0.178], ["C", 0.8333, 0.1667, 0.178], ["Si", 1.0, 0.5, 0.2193], ["Si", 0.1667, 0.8333, 0.2193], ["Si", 0.0, 0.0, 0.2193], ["Si", 0.1667, 0.3333, 0.2193], ["Si", 0.3333, 0.6667, 0.2193], ["Si", 0.3333, 0.1667, 0.2193], ["Si", 0.5, 0.5, 0.2193], ["Si", 0.6667, 0.8333, 0.2193], ["Si", 0.5, 1.0, 0.2193], ["Si", 0.6667, 0.3333, 0.2193], ["Si", 0.8333, 0.6667, 0.2193], ["Si", 0.8333, 0.1667, 0.2193], ["C", 0.1667, 0.6667, 0.233], ["C", 0.3333, 0.0, 0.233], ["C", 0.1667, 0.1667, 0.233], ["C", 0.3333, 0.5, 0.233], ["C", 0.5, 0.8333, 0.233], ["C", 0.5, 0.3333, 0.233], ["C", 0.6667, 0.6667, 0.233], ["C", 0.8333, 0.0, 0.233], ["C", 0.6667, 0.1667, 0.233], ["C", 0.8333, 0.5, 0.233], ["C", 0.0, 0.8333, 0.233], ["C", 0.0, 0.3333, 0.233], ["H", 0.1667, 0.6667, 0.2563], ["H", 0.3333, 0.0, 0.2563], ["H", 0.1667, 0.1667, 0.2563], ["H", 0.3333, 0.5, 0.2563], ["H", 0.5, 0.8333, 0.2563], ["H", 0.5, 0.3333, 0.2563], ["H", 0.6667, 0.6667, 0.2563], ["H", 0.8333, 0.0, 0.2563], ["H", 0.6667, 0.1667, 0.2563], ["H", 0.8333, 0.5, 0.2563], ["H", 0.0, 0.8333, 0.2563], ["H", 0.0, 0.3333, 0.2563], ["O", 0.1769, 0.8497, 0.6324], ["Ti", 0.3173, 0.8357, 0.6596], ["O", 0.1824, 0.5416, 0.9158], ["O", 0.3377, 0.0206, 0.8518], ["O", 0.2885, 0.4808, 0.6852], ["O", 0.2018, 0.1473, 0.8941], ["O", 0.344, 0.4514, 0.8998], ["O", 0.6541, 0.0045, 0.7408], ["O", 0.0274, 0.8445, 0.8536], ["O", 0.5181, 0.9925, 0.9652], ["O", 0.6823, 0.0405, 0.8011], ["O", 0.3094, 0.0032, 0.795], ["O", 0.334, 0.9295, 0.9106], ["In", 0.7033, 0.0043, 0.9393], ["O", 0.0176, 0.7685, 0.9124], ["Ti", 0.6496, 0.7582, 0.8886], ["O", 0.8093, 0.5636, 0.835], ["O", 0.6897, 0.849, 0.6338], ["In", 0.9838, 0.5989, 0.7082], ["O", 0.0363, 0.7622, 0.795], ["O", 0.1955, 0.3655, 0.9633], ["Ti", 0.3758, 0.554, 0.9374], ["O", 0.6381, 0.1151, 0.9116], ["O", 0.6512, 0.3047, 0.6304], ["In", 0.1895, 0.5084, 0.8694], ["In", 0.5956, 0.5105, 0.8359], ["In", 0.7542, 0.9368, 0.7713], ["O", 0.8376, 0.443, 0.9036], ["O", 0.805, 0.5787, 0.7424], ["O", 0.4452, 0.3146, 0.8519], ["O", 0.1621, 0.1473, 0.6815], ["In", 0.5179, 0.0359, 0.7748], ["In", 0.1952, 0.8151, 0.8271], ["O", 0.4821, 0.3166, 0.6902], ["In", 0.1136, 0.1623, 0.7751], ["O", 0.4986, 0.9873, 0.6332], ["O", 0.5072, 0.299, 0.9125], ["Ti", 0.7684, 0.1685, 0.7196], ["O", 0.631, 0.2309, 0.7412], ["In", 0.3356, 0.3371, 0.6614], ["O", 0.3346, 0.1654, 0.9642], ["In", 0.9202, 0.626, 0.8748], ["O", 0.8446, 0.1782, 0.9656], ["In", 0.4967, 0.0015, 0.8764], ["O", 0.1364, 0.0371, 0.7425], ["O", 0.2893, 0.2401, 0.8024], ["Ti", 0.4963, 0.7539, 0.8279], ["In", 0.4654, 0.1208, 0.94], ["O", 0.1727, 0.6786, 0.6804], ["In", 0.6759, 0.3973, 0.6679], ["O", 0.6815, 0.7336, 0.844], ["In", 0.901, 0.8411, 0.9392], ["O", 0.3328, 0.6667, 0.9637], ["O", 0.8205, 0.6505, 0.9631], ["In", 0.1462, 0.4946, 0.6558], ["O", 0.9194, 0.3746, 0.7155], ["O", 0.9807, 0.4884, 0.6329], ["O", 0.2139, 0.4014, 0.7677], ["O", 0.3693, 0.9609, 0.7403], ["In", 0.0187, 0.3502, 0.9422], ["O", 0.0107, 0.5174, 0.9638], ["O", 0.68, 0.1826, 0.8582], ["O", 0.9889, 0.9732, 0.6318], ["Ti", 0.1528, 0.0042, 0.6581], ["In", 0.4668, 0.674, 0.6934], ["O", 0.5765, 0.2344, 0.8032], ["In", 0.7072, 0.4071, 0.7712], ["O", 0.9487, 0.1689, 0.7449], ["O", 0.4948, 0.5128, 0.9618], ["O", 0.8028, 0.1443, 0.6323], ["O", 0.9213, 0.2142, 0.9082], ["In", 0.9848, 0.0376, 0.7121], ["O", 0.4998, 0.4892, 0.6341], ["O", 0.882, 0.3807, 0.7851], ["Ti", 0.6721, 0.0372, 0.6599], ["O", 0.81, 0.0597, 0.6897], ["In", 0.7965, 0.2465, 0.8205], ["O", 0.9634, 0.3539, 0.856], ["O", 0.7943, 0.9065, 0.9079], ["O", 0.5107, 0.7112, 0.917], ["O", 0.6927, 0.8401, 0.9646], ["Ti", 0.371, 0.3027, 0.8896], ["In", 0.8856, 0.7928, 0.819], ["Ti", 0.3903, 0.167, 0.8187], ["O", 0.8241, 0.6663, 0.6313], ["O", 0.8207, 0.8468, 0.7363], ["In", 0.0448, 0.4287, 0.7546], ["O", 0.1657, 0.3332, 0.6327], ["In", 0.1727, 0.9486, 0.8872], ["O", 0.0049, 0.016, 0.9642], ["Ti", 0.8213, 0.2754, 0.8876], ["O", 0.6591, 0.3222, 0.9636], ["O", 0.5311, 0.6019, 0.7314], ["Ti", 0.8194, 0.7973, 0.655], ["Ti", 0.725, 0.6665, 0.7211], ["O", 0.1156, 0.6513, 0.7439], ["O", 0.9785, 0.8746, 0.6816], ["O", 0.7023, 0.6161, 0.8967], ["In", 0.6902, 0.4778, 0.9327], ["O", 0.8088, 0.5901, 0.6874], ["O", 0.568, 0.7419, 0.79], ["In", 0.1627, 0.8654, 0.7589], ["O", 0.2961, 0.9785, 0.6791], ["O", 0.1392, 0.6715, 0.863], ["In", 0.4476, 0.1268, 0.7104], ["O", 0.3671, 0.5682, 0.8392], ["O", 0.933, 0.9858, 0.7973], ["In", 0.1751, 0.7151, 0.9354], ["O", 0.489, 0.8658, 0.6798], ["O", 0.3216, 0.6793, 0.633], ["O", 0.3811, 0.8141, 0.8134], ["O", 0.5498, 0.8468, 0.8655], ["O", 0.6773, 0.7253, 0.6837], ["O", 0.1687, 0.8468, 0.9652], ["In", 0.4327, 0.5326, 0.773], ["O", 0.3015, 0.1524, 0.6325], ["O", 0.584, 0.4896, 0.7905], ["O", 0.6515, 0.1703, 0.6854]]}, "definitions": "The barrier for holes is the channel's valence edge less the insulator's, and that for electrons is the insulator's conduction edge less the channel's. By our own rule, the glass's valence edge passes over one filled level for every 20 anions, which in oxides usually puts it 0.2 to 0.7 eV under the highest, and with nitrogen can put it further. Its conduction edge passes over up to as many empty levels that are spread over fewer than ten atoms.", "run_times": ["r²SCAN and HSE06 on the channel's crystal (8 atoms): 8 s on 16 vCPUs (Intel Xeon).", "melt, quench and vibrations of the glass with PET-MAD, 6 runs (114 atoms): 1,608 to 2,922 s each on 4 vCPUs (AMD EPYC, Intel Xeon).", "r²SCAN relaxation of the glass in the DFT code, 6 runs (114 atoms): 262 to 987 s each on 16 vCPUs (AMD EPYC, Intel Xeon).", "levels of the glass in the DFT code, once with HSE06 and twice with dielectric-dependent PBE0, 6 runs (114 atoms): 445 to 1,328 s each on 16 vCPUs (AMD EPYC, Intel Xeon).", "melt and quench of the insulator on the channel with PET-MAD, 10 runs (286 atoms): 1,519 to 1,803 s each on 16 vCPUs (AMD EPYC).", "r²SCAN relaxation of the stack in the DFT code, 10 runs (382 atoms): 221 to 742 s each on 16 vCPUs (AMD EPYC, Intel Xeon)."]}